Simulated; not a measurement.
{"formula": "Cs2CoSiO4", "space_group": "Cmc2_1", "property": "effective masses", "method": {"name": "r²SCAN+U without spin–orbit coupling or phonons, as the bare bands' conductivity masses, averaged over each edge's carriers at 300 K", "program": "The DFT code and BoltzTraP2 26.3.1"}, "notes": ["A carrier's mass is the harmonic mean over directions.", "The distance to the next band is the least at one k-point, among the states within 0.1 eV of the edge.", "The moments are held in their order, which a real crystal may have lost at 300 K. Another order, even of nearly the same energy, can halve or double a heavy mass.", "Values are capped at 50 mₑ. A heavier mass is only rough, and the interpolation's noise can make it far too light.", "These masses can depend strongly on the U, and with the same U two codes differed by a quarter in one of our tests. Real carriers in such a crystal may hop as small polarons, which are left out.", "The remaining notes are on the crystal's structure and ground state.", "In our tests on oxides, the gap in r²SCAN with a U missed measured ones by 0.5 eV on average, and was about as often too wide as too narrow.", "r²SCAN+U can choose the wrong magnetic order, or give one to a crystal that really has none."], "caution": "Some of these results are doubtful; see the notes after them.", "values": {"electron_mass_mₑ": 3.7, "electron_masses_by_direction_mₑ": {"along b": 2.7, "along c": 3.6, "along a": 5.8}, "electron_density_of_states_mass_mₑ": 2.0, "effective_density_of_conduction_states_at_300_K_per_cm3": 7e+19, "distance_to_the_next_conduction_band_of_its_spin_eV": 0.04, "hole_mass_mₑ": 11, "hole_masses_by_direction_mₑ": {"along c": 6.0, "along a": 11, "along b": "over 50"}, "hole_density_of_states_mass_mₑ": 9.4, "effective_density_of_valence_states_at_300_K_per_cm3": 7.2e+20, "distance_to_the_next_valence_band_of_its_spin_eV": 0.0}, "structure": {"cell": {"a": 5.84, "b": 12.488, "c": 8.148}, "sites": [["Cs", "4a", 0, 0.0742, 0], ["Cs", "4a", 0, 0.4068, 0.8536], ["Co", "4a", 0, 0.2069, 0.5788], ["Si", "4a", 0, 0.3025, 0.2929], ["O", "4a", 0, 0.1731, 0.3347], ["O", "4a", 0, 0.3554, 0.479], ["O", "8b", 0.2277, 0.3408, 0.1925]], "relaxed_in": "r²SCAN+U (U = 2.3 eV on Co)", "starting_structure": "a measured one from the Crystallography Open Database"}, "ground_state": {"method": "r²SCAN+U", "program": "dft", "energy_above_hull_meV_per_atom": 0, "magnetic_order": "antiferromagnetic"}, "notes_on_the_results": {"notes": ["Holes: 5.95 mₑ along c, 10.8 along a and 390 along b, with a harmonic mean of 11.4. Their density-of-states mass, with all bands and valleys, is 9.40 mₑ. At the edge's own wavevector, the next band of its spin lies 0.10 eV lower. Among the states within 0.1 eV of the edge, that vertical distance falls to zero.", "The magnetic cell is twice as large as the crystal's primitive cell. That folds the bands, so the next band can be the same one, brought from another wavevector."], "on_the_method": {"known_error": "We have no test on magnets or on bands as narrow as its electrons' and holes', whose masses depend strongly on the functional and the U, and whose real carriers often hop as small polarons."}}, "run_times": {"this_property": ["r²SCAN+U single point with band energies, 5 runs (32 atoms, 96 k-points, spin-polarised): from 2.1 min (bands at 59 k-points) to 6.6 min (bands at 320 k-points) on 16 vCPUs (AMD EPYC), summing to 21 min.", "BoltzTraP2, band interpolation and Boltzmann transport (32 atoms, 22 bands, 230 irreducible k-points): 5 s on 4 vCPUs (AMD EPYC).", "Together these used 5.6 vCPU-hours."]}}